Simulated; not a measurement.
{"formula": "NiIr2Zn", "space_group": "Cm", "property": "electric field gradients and quadrupole couplings", "method": {"name": "r²SCAN", "program": "our DFT code", "known_error": "These runs use's own PAW data, which differ from the ground state's."}, "notes": ["The gradients are for atoms at rest. Vzz is the tensor's principal value of largest size. A coupling is the size of eQVzz/h, for the isotope's tabulated quadrupole moment Q (Stone, IAEA, INDC(NDS)-0833, 2021). A site's number counts its element's sites in the structure's order.", "Spin–orbit coupling is left out, which can move the gradients at and beside Ir. In our tests it moved some heavy elements' by next to nothing, and Bi's in Bi₂Se₃ by over half."], "caution": "Some of these results are doubtful; see the notes after them.", "structure": {"cell": {"a": 8.796, "b": 2.724, "c": 4.471, "beta": 100.41}, "sites": [["Ni", "2a", 0, 0, 0], ["Ir", "2a", 0.2534, 0, 0.7219], ["Ir", "2a", 0.5068, 0, 0.5096], ["Zn", "2a", 0.7511, 0, 0.2146]], "relaxed_in": "r²SCAN", "starting_structure": "a calculated one from the Alexandria database"}, "values": {"sites": {"Ni": {"Vzz_1e21_V_per_m2": -1.95, "asymmetry": 0.6, "isotope": "61Ni", "quadrupole_coupling_size_MHz": 7.66, "highest_NQR_line_MHz": 4.05}, "Ir1": {"Vzz_1e21_V_per_m2": 15.2, "asymmetry": 0.4, "Vzz_axis": "at 41° to its shortest bond (to Ir)", "isotope": "191Ir", "quadrupole_coupling_size_MHz": 300, "highest_NQR_line_MHz": 154}, "Ir2": {"Vzz_1e21_V_per_m2": 3.16, "asymmetry": 0.69, "Vzz_axis": "along its bonds to Ir and Zn", "isotope": "191Ir", "quadrupole_coupling_size_MHz": 62.4, "highest_NQR_line_MHz": 33.6}, "Zn": {"Vzz_1e21_V_per_m2": -4.11, "asymmetry": 0.37, "isotope": "67Zn", "quadrupole_coupling_size_MHz": 12.1, "highest_NQR_line_MHz": 3.55}}}, "ground_state": {"method": "r²SCAN", "program": "our DFT code", "energy_above_hull_meV_per_atom": 44, "magnetic_order": "none"}, "notes_on_the_results": {"notes": ["By Löwdin's projections in our DFT code, Ir1's d orbitals hold 8.12 electrons, and dxy + dx²−y² − (dxz + dyz)/2 − dz² is +0.34, with z along the axis of Vzz; Ir2's d orbitals hold 8.03 electrons, and dxy + dx²−y² − (dxz + dyz)/2 − dz² is +0.08, with z along the axis of Vzz. These counts move charge from anions to cations, so they compare only between sites with like neighbours, and to about 0.03 electron. A positive imbalance makes Vzz more positive, but uneven p orbitals, which aren't counted, often outweigh it.", "The gradient at Ir1 and Ir2 is less sure than the known error says.", "The gradient at Ni is less sure than the known error says. In our repeats of gradients over 0.3 × 10²¹ V/m² that passed our other checks, our DFT code's and VASP's sizes differed by over a quarter at 17 of 48 sites of Ni, against 4% of the sites of most other elements.", "At Ni and Zn, a coarser mesh of k-points may change the gradient by up to a quarter, or by 0.04 × 10²¹ V/m² where it is small."]}, "run_times": {"this_property": ["Our DFT code, r²SCAN single point with electric field gradients (4 atoms, 20,000 k-points): 2.3 min on 16 vCPUs (Intel Xeon).", "Our DFT code, r²SCAN single point with electric field gradients on a coarser k-mesh as a check (4 atoms, 7,776 k-points): 4.2 min on 4 vCPUs (Intel Xeon).", "Our DFT code, r²SCAN single point (4 atoms, 4,320 k-points): 16 s on 16 vCPUs (AMD EPYC).", "Together these used 58 vCPU-minutes."]}}